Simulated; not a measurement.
{"formula": "Li3NpS4", "space_group": "P2/c", "property": "altermagnetism and spin splitting", "method": {"name": "r²SCAN", "program": "dft", "known_error": "Its classing of a given order agreed with a second analysis for all 137 antiferromagnets in our tests, so it is as sure as the calculated order and structure."}, "notes": ["The values leave out spin–orbit coupling.", "The remaining notes are on the crystal's structure and ground state.", "A partly filled 5f shell has several states in r²SCAN, and a calculation can end in one that is up to 0.1 eV per atom above the lowest, with another gap and another ranking of the magnetic orders.", "The moments on neptunium are the spins alone, without the orbital moment, which opposes the spin and is usually as large or larger. The real moments on neptunium, and their order, may be quite different, or they may vanish.", "r²SCAN puts the filled 5f levels of neptunium too high and the empty ones too low, so the real gap may be much wider than r²SCAN's.", "With spin–orbit coupling a gap in r²SCAN is usually too narrow, so it needn't be nearer the real one than the gap without.", "r²SCAN can choose the wrong magnetic order, or give one to a crystal that really has none."], "structure": {"cell": {"a": 6.459, "b": 7.55, "c": 6.606, "beta": 110.25}, "sites": [["Li", "2e", 0, 0.1047, 0.25], ["Li", "2e", 0, 0.641, 0.25], ["Li", "2f", 0.5, 0.8827, 0.25], ["Np", "2f", 0.5, 0.3581, 0.25], ["S", "4g", 0.2469, 0.1273, 0.0119], ["S", "4g", 0.2624, 0.3862, 0.5005]], "relaxed_in": "r²SCAN", "starting_structure": "a calculated one from the Alexandria database"}, "values": {"is_altermagnet": false, "largest_spin_moment_within_a_sphere_μB": 2.35}, "ground_state": {"method": "r²SCAN", "program": "dft", "energy_above_hull_meV_per_atom": 42, "magnetic_order": "antiferromagnetic"}, "notes_on_the_results": {"notes": ["In the calculated order, spins are parallel out to 6.34 Å, and opposed in all of the Np–Np pairs at 6.46 Å and in all at 6.52 Å. The real crystal's pattern can be another.", "It isn't an altermagnet, since a translation takes one spin's atoms to the other's, which makes the two spins' bands the same at every k-point. None of the orders that were searched is one."]}}